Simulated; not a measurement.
{"series": "2 H at the O vacancy of amorphous HfO₂ in a stack of amorphous HfO₂ on amorphous In₂O₃, by its depth at interface 1, amorphous In₂O₃ under amorphous HfO₂", "what_changes": "its depth, and with it the local bonds and strain, which differ from site to site", "about": "These values are gathered from the members' own records, and the series may have further members that aren't given here. A pair of members is compared in the methods that have both. The methods disagree on it if two put it in opposite orders, each by more than any stated margin, and it's otherwise too close to tell if one is within that margin. Signs are counted likewise. A percentage is null where the mean size is within the margin. Agreement between methods doesn't show that they're right.", "quantities": [{"quantity": "the binding energy against the free atoms or radicals, in eV, with the Fermi level at mid-gap in amorphous In₂O₃", "methods_and_checks": ["Plane-wave PAW DFT, with waves that fade out about a cutoff of 510 eV and end at 561, the one k-point (¼, ¼, ¼) and 0.01 eV of Gaussian smearing. The meta-GGA r²SCAN and the screened hybrid HSE06 each relaxed all the atoms, at a fixed lattice. The learned potential PET-MAD proposed the forms. Each defect is in its lowest held charge, and a group such as OH is whole unless a note says otherwise. A layer's band edges are calculated apart, in the same functional on a k-mesh, and lined up by the potential at its inner atoms. They are the bulk material's, and lack a thin layer's confinement, though a monolayer's are those of the lone sheet. A crystal's have r²SCAN's shift from spin–orbit coupling, which nothing else has, and a glass's lie in the tails of its bands. Against 10 measured activation energies of H₂'s reaction with dangling bonds and of the H's loss, with zero-point terms, HSE06 was 0.35 eV off on average (16% of their size). That missed our marks, but beat predicting no change between like cases. The others' mean misses were: HISS 0.36 eV (17%), r²SCAN 0.39 eV (18%). At the Si and Ge of a channel, its barriers counted from H₂ in the gas were on average 0.33 eV too low (21%), and its energies to free an H atom 0.48 eV too high (18%). Some of the measured barriers count from H₂ dissolved in the oxide, which could move that first error by 0.1 eV (6%) either way. Those are all in Si, SiGe, SiC or SiO₂, and no other material's, passivant's or step's energy was checked. r²SCAN's anharmonic X–H stretches were on average 2.6% from 12 measured ones, some of them on free surfaces. That failed our check, as it did no better between like cases than predicting no change. Against 10 measured levels of dangling bonds at Si and SiC under SiO₂, HSE06 was 0.58 eV off on average (28% of the gap). That failed our check, as it did no better between like cases than predicting no change. On Si its +1/0 levels were on average 0.31 eV too low (28%), and its 0/−1 levels 0.13 eV too high (12%). On SiC those of a C adatom over a second-layer C, which may not be the measured centre, were 2.01 eV too high (62%). Against 46 measured levels of main-group defects in bulk crystals, placed in the middle of such stacks' channels, HSE06 gave a value for 43, and was 0.13 eV off on average (7% of the gap). That missed our marks, but beat predicting no change between like cases. Against 24 measured levels of transition metals placed likewise, HSE06 was 0.18 eV off on average (13% of the gap). That passed our check. Against 9 measured levels in insulators, which are less surely assigned, HSE06 gave a value for 7, and was 0.54 eV off on average (8% of the insulator's calculated gap), mostly too low. That missed our marks, but beat predicting no change between like cases. Against 36 measured valence offsets at insulators, HSE06 was 0.73 eV off on average (36% of their size), mostly too low. That missed our marks, but beat predicting no change between like cases. HSE06's isotropic hyperfine couplings were a median of 22% from 9 measured ones. That missed our marks, but beat predicting no change between like cases."], "members": [{"member": "at a depth of 0.0 Å (O113, which was bonded to three Hf and one In)", "note": "At mid-gap HSE06 has the charge +2 when bare, and +4 with the passivant. In HSE06's charge +4 the passivant has left the vacancy's neighbours, and bonds only to O237 and O226. That charge's energies and levels are those of the open vacancy with the passivant beside it. With the passivant: In r²SCAN charge +4 lies 0.58 eV lower, by its relaxation alone, once the defect has moved to a site nearby, which isn't counted here.", "HSE06": 8.26, "HISS": 8.36, "r²SCAN": 7.73}, {"member": "at a depth of 1.0 Å (O68, which was bonded to three Hf and one In)", "note": "At mid-gap HSE06 has the charge +2 when bare, and +4 with the passivant. In HSE06's charge +4 the passivant has left the vacancy's neighbours, and bonds only to O197 and O202. That charge's energies and levels are those of the open vacancy with the passivant beside it.", "HSE06": 8.28, "HISS": 8.58, "r²SCAN": 7.6}, {"member": "at a depth of 2.0 Å (O224, which was bonded to three Hf and one In)", "note": "At mid-gap HSE06 has the charge +2 when bare, and +4 with the passivant. In HSE06's charge +4 the passivant has left the vacancy's neighbours, and bonds only to O243 and O197. That charge's energies and levels are those of the open vacancy with the passivant beside it. This site's other passivants may count from the higher form, so their energies needn't compare with these. Bare: In HSE06's charge +2 the stack has rebonded well beyond the defect, and an atom over 5 Å away has moved by over 1 Å. Its energy and levels include that rearrangement.", "HSE06": 8.48, "HISS": 8.78, "r²SCAN": 7.81}, {"member": "at a depth of 5.4 Å (O219, which was bonded to two Hf)", "note": "At mid-gap HSE06 has the charge +2 when bare, and +4 with the passivant. Bare: In HSE06's charge +2 the atoms that have moved or rebonded reach nearly or right across the cell, so that form may need its own periodic images. In HSE06's charge +4 the passivant has left the vacancy's neighbours, and bonds only to O172 and O236. That charge's energies and levels are those of the open vacancy with the passivant beside it. Bare: In r²SCAN charge +2 lies 0.83 eV lower, by its relaxation alone, once the defect has moved to a site nearby, which isn't counted here. With the passivant: In r²SCAN charge +4 lies 0.11 eV lower, by its relaxation alone, once the defect has moved to a site nearby, which isn't counted here.", "HSE06": 8.26, "HISS": 8.58, "r²SCAN": 7.49}], "agreement": {"margin": 0.05, "all methods": {"on_each_member's_sign": {"agree": 4, "disagree": 0}, "on_each_pair's_order": {"agree": 3, "disagree": 2, "too_close_to_tell": 1}}, "HISS against HSE06": {"on_each_member's_sign": {"agree": 4, "disagree": 0}, "on_each_pair's_order": {"agree": 3, "disagree": 0, "too_close_to_tell": 3}, "mean_difference": 0.255, "mean_absolute_difference_as_percent_of_the_mean_size": 3.1, "mean_absolute_difference_in_changes_between_members_as_percent_of_their_mean_size": 97.1}, "r²SCAN against HSE06": {"on_each_member's_sign": {"agree": 4, "disagree": 0}, "on_each_pair's_order": {"agree": 3, "disagree": 0, "too_close_to_tell": 3}, "mean_difference": -0.662, "mean_absolute_difference_as_percent_of_the_mean_size": 8.0, "mean_absolute_difference_in_changes_between_members_as_percent_of_their_mean_size": 107.4}}}, {"quantity": "the energy that passivation takes up, in eV, with atoms exchanged with their elements and the Fermi level at mid-gap in amorphous In₂O₃", "methods_and_checks": ["Plane-wave PAW DFT, with waves that fade out about a cutoff of 510 eV and end at 561, the one k-point (¼, ¼, ¼) and 0.01 eV of Gaussian smearing. The meta-GGA r²SCAN and the screened hybrid HSE06 each relaxed all the atoms, at a fixed lattice. The learned potential PET-MAD proposed the forms. Each defect is in its lowest held charge, and a group such as OH is whole unless a note says otherwise. A layer's band edges are calculated apart, in the same functional on a k-mesh, and lined up by the potential at its inner atoms. They are the bulk material's, and lack a thin layer's confinement, though a monolayer's are those of the lone sheet. A crystal's have r²SCAN's shift from spin–orbit coupling, which nothing else has, and a glass's lie in the tails of its bands. Against 10 measured activation energies of H₂'s reaction with dangling bonds and of the H's loss, with zero-point terms, HSE06 was 0.35 eV off on average (16% of their size). That missed our marks, but beat predicting no change between like cases. The others' mean misses were: HISS 0.36 eV (17%), r²SCAN 0.39 eV (18%). At the Si and Ge of a channel, its barriers counted from H₂ in the gas were on average 0.33 eV too low (21%), and its energies to free an H atom 0.48 eV too high (18%). Some of the measured barriers count from H₂ dissolved in the oxide, which could move that first error by 0.1 eV (6%) either way. Those are all in Si, SiGe, SiC or SiO₂, and no other material's, passivant's or step's energy was checked. r²SCAN's anharmonic X–H stretches were on average 2.6% from 12 measured ones, some of them on free surfaces. That failed our check, as it did no better between like cases than predicting no change. Against 10 measured levels of dangling bonds at Si and SiC under SiO₂, HSE06 was 0.58 eV off on average (28% of the gap). That failed our check, as it did no better between like cases than predicting no change. On Si its +1/0 levels were on average 0.31 eV too low (28%), and its 0/−1 levels 0.13 eV too high (12%). On SiC those of a C adatom over a second-layer C, which may not be the measured centre, were 2.01 eV too high (62%). Against 46 measured levels of main-group defects in bulk crystals, placed in the middle of such stacks' channels, HSE06 gave a value for 43, and was 0.13 eV off on average (7% of the gap). That missed our marks, but beat predicting no change between like cases. Against 24 measured levels of transition metals placed likewise, HSE06 was 0.18 eV off on average (13% of the gap). That passed our check. Against 9 measured levels in insulators, which are less surely assigned, HSE06 gave a value for 7, and was 0.54 eV off on average (8% of the insulator's calculated gap), mostly too low. That missed our marks, but beat predicting no change between like cases. Against 36 measured valence offsets at insulators, HSE06 was 0.73 eV off on average (36% of their size), mostly too low. That missed our marks, but beat predicting no change between like cases. HSE06's isotropic hyperfine couplings were a median of 22% from 9 measured ones. That missed our marks, but beat predicting no change between like cases."], "members": [{"member": "at a depth of 0.0 Å (O113, which was bonded to three Hf and one In)", "note": "At mid-gap HSE06 has the charge +2 when bare, and +4 with the passivant. In HSE06's charge +4 the passivant has left the vacancy's neighbours, and bonds only to O237 and O226. That charge's energies and levels are those of the open vacancy with the passivant beside it. With the passivant: In r²SCAN charge +4 lies 0.58 eV lower, by its relaxation alone, once the defect has moved to a site nearby, which isn't counted here.", "HSE06": -3.73, "HISS": -3.84, "r²SCAN": -3.07}, {"member": "at a depth of 1.0 Å (O68, which was bonded to three Hf and one In)", "note": "At mid-gap HSE06 has the charge +2 when bare, and +4 with the passivant. In HSE06's charge +4 the passivant has left the vacancy's neighbours, and bonds only to O197 and O202. That charge's energies and levels are those of the open vacancy with the passivant beside it.", "HSE06": -3.75, "HISS": -4.06, "r²SCAN": -2.94}, {"member": "at a depth of 2.0 Å (O224, which was bonded to three Hf and one In)", "note": "At mid-gap HSE06 has the charge +2 when bare, and +4 with the passivant. In HSE06's charge +4 the passivant has left the vacancy's neighbours, and bonds only to O243 and O197. That charge's energies and levels are those of the open vacancy with the passivant beside it. This site's other passivants may count from the higher form, so their energies needn't compare with these. Bare: In HSE06's charge +2 the stack has rebonded well beyond the defect, and an atom over 5 Å away has moved by over 1 Å. Its energy and levels include that rearrangement."}, {"member": "at a depth of 5.4 Å (O219, which was bonded to two Hf)", "note": "At mid-gap HSE06 has the charge +2 when bare, and +4 with the passivant. Bare: In HSE06's charge +2 the atoms that have moved or rebonded reach nearly or right across the cell, so that form may need its own periodic images. In HSE06's charge +4 the passivant has left the vacancy's neighbours, and bonds only to O172 and O236. That charge's energies and levels are those of the open vacancy with the passivant beside it. Bare: In r²SCAN charge +2 lies 0.83 eV lower, by its relaxation alone, once the defect has moved to a site nearby, which isn't counted here. With the passivant: In r²SCAN charge +4 lies 0.11 eV lower, by its relaxation alone, once the defect has moved to a site nearby, which isn't counted here.", "HSE06": -3.73, "HISS": -4.05, "r²SCAN": -2.83}]}, {"quantity": "the level +4/+2 with the passivant, in eV over the valence edge of amorphous In₂O₃", "methods_and_checks": ["Plane-wave PAW DFT, with waves that fade out about a cutoff of 510 eV and end at 561, the one k-point (¼, ¼, ¼) and 0.01 eV of Gaussian smearing. The meta-GGA r²SCAN and the screened hybrid HSE06 each relaxed all the atoms, at a fixed lattice. The learned potential PET-MAD proposed the forms. Each defect is in its lowest held charge, and a group such as OH is whole unless a note says otherwise. A layer's band edges are calculated apart, in the same functional on a k-mesh, and lined up by the potential at its inner atoms. They are the bulk material's, and lack a thin layer's confinement, though a monolayer's are those of the lone sheet. A crystal's have r²SCAN's shift from spin–orbit coupling, which nothing else has, and a glass's lie in the tails of its bands. Against 10 measured activation energies of H₂'s reaction with dangling bonds and of the H's loss, with zero-point terms, HSE06 was 0.35 eV off on average (16% of their size). That missed our marks, but beat predicting no change between like cases. The others' mean misses were: HISS 0.36 eV (17%), r²SCAN 0.39 eV (18%). At the Si and Ge of a channel, its barriers counted from H₂ in the gas were on average 0.33 eV too low (21%), and its energies to free an H atom 0.48 eV too high (18%). Some of the measured barriers count from H₂ dissolved in the oxide, which could move that first error by 0.1 eV (6%) either way. Those are all in Si, SiGe, SiC or SiO₂, and no other material's, passivant's or step's energy was checked. r²SCAN's anharmonic X–H stretches were on average 2.6% from 12 measured ones, some of them on free surfaces. That failed our check, as it did no better between like cases than predicting no change. Against 10 measured levels of dangling bonds at Si and SiC under SiO₂, HSE06 was 0.58 eV off on average (28% of the gap). That failed our check, as it did no better between like cases than predicting no change. On Si its +1/0 levels were on average 0.31 eV too low (28%), and its 0/−1 levels 0.13 eV too high (12%). On SiC those of a C adatom over a second-layer C, which may not be the measured centre, were 2.01 eV too high (62%). Against 46 measured levels of main-group defects in bulk crystals, placed in the middle of such stacks' channels, HSE06 gave a value for 43, and was 0.13 eV off on average (7% of the gap). That missed our marks, but beat predicting no change between like cases. Against 24 measured levels of transition metals placed likewise, HSE06 was 0.18 eV off on average (13% of the gap). That passed our check. Against 9 measured levels in insulators, which are less surely assigned, HSE06 gave a value for 7, and was 0.54 eV off on average (8% of the insulator's calculated gap), mostly too low. That missed our marks, but beat predicting no change between like cases. Against 36 measured valence offsets at insulators, HSE06 was 0.73 eV off on average (36% of their size), mostly too low. That missed our marks, but beat predicting no change between like cases. HSE06's isotropic hyperfine couplings were a median of 22% from 9 measured ones. That missed our marks, but beat predicting no change between like cases."], "members": [{"member": "at a depth of 0.0 Å (O113, which was bonded to three Hf and one In)", "note": "In HSE06's charge +4 the passivant has left the vacancy's neighbours, and bonds only to O237 and O226. That charge's energies and levels are those of the open vacancy with the passivant beside it. With the passivant: In r²SCAN charge +4 lies 0.58 eV lower, by its relaxation alone, once the defect has moved to a site nearby, which isn't counted here.", "HSE06": 2.46, "HISS": 2.9, "TASK": 1.89, "r²SCAN": 1.69}, {"member": "at a depth of 1.0 Å (O68, which was bonded to three Hf and one In)", "note": "In HSE06's charge +4 the passivant has left the vacancy's neighbours, and bonds only to O197 and O202. That charge's energies and levels are those of the open vacancy with the passivant beside it.", "HSE06": 2.33, "HISS": 2.83, "TASK": 1.57, "r²SCAN": 1.52}, {"member": "at a depth of 2.0 Å (O224, which was bonded to three Hf and one In)", "note": "In HSE06's charge +4 the passivant has left the vacancy's neighbours, and bonds only to O243 and O197. That charge's energies and levels are those of the open vacancy with the passivant beside it. This site's other passivants may count from the higher form, so their energies needn't compare with these. Bare: In HSE06's charge +2 the stack has rebonded well beyond the defect, and an atom over 5 Å away has moved by over 1 Å. Its energy and levels include that rearrangement.", "HSE06": 2.74, "HISS": 3.32, "TASK": 2.05, "r²SCAN": 1.89}, {"member": "at a depth of 5.4 Å (O219, which was bonded to two Hf)", "note": "In HSE06's charge +4 the passivant has left the vacancy's neighbours, and bonds only to O172 and O236. That charge's energies and levels are those of the open vacancy with the passivant beside it. Bare: In r²SCAN charge +2 lies 0.83 eV lower, by its relaxation alone, once the defect has moved to a site nearby, which isn't counted here. With the passivant: In r²SCAN charge +4 lies 0.11 eV lower, by its relaxation alone, once the defect has moved to a site nearby, which isn't counted here.", "HSE06": 2.56, "HISS": 3.06, "TASK": 1.76, "r²SCAN": 1.71}], "agreement": {"margin": 0.05, "HISS against HSE06": {"on_each_member's_sign": {"agree": 4, "disagree": 0}, "on_each_pair's_order": {"agree": 6, "disagree": 0}, "mean_difference": 0.505, "mean_absolute_difference_as_percent_of_the_mean_size": 20.0, "mean_absolute_difference_in_changes_between_members_as_percent_of_their_mean_size": 31.6}, "TASK against HSE06": {"on_each_member's_sign": {"agree": 4, "disagree": 0}, "on_each_pair's_order": {"agree": 5, "disagree": 1}, "mean_difference": -0.705, "mean_absolute_difference_as_percent_of_the_mean_size": 27.9, "mean_absolute_difference_in_changes_between_members_as_percent_of_their_mean_size": 57.1}, "r²SCAN against HSE06": {"on_each_member's_sign": {"agree": 4, "disagree": 0}, "on_each_pair's_order": {"agree": 5, "disagree": 0, "too_close_to_tell": 1}, "mean_difference": -0.82, "mean_absolute_difference_as_percent_of_the_mean_size": 32.5, "mean_absolute_difference_in_changes_between_members_as_percent_of_their_mean_size": 21.1}}}]}